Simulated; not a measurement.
{"formula": "KMgCl3", "space_group": "P4/mbm", "property": "Seebeck coefficient against doping and temperature", "of": {"carriers": "holes"}, "method": {"name": "Boltzmann equation at a constant relaxation time, on r²SCAN's bands with spin–orbit coupling", "program": "The DFT code and BoltzTraP2 26.3.1", "known_error": "In our only tests with gaps over 1 eV in r²SCAN, on three oxides and TiCoSb, whose gaps reach 2.2 eV, it fell short of all 14 measured coefficients, typically by a third."}, "notes": ["BoltzTraP2 interpolated the bands from 112 k-points that symmetry leaves distinct, and misses further points near the edges by about 3 meV.", "Each mass is that of one parabolic band with as many holes and the same conductivity or Seebeck coefficient.", "The values without an axis are for grains of all orientations side by side.", "While one sign of carrier conducts, the coefficient depends on how the relaxation time changes with energy, and not on its length. The second set of values has scattering in proportion to the density of states, which in doped crystals missed measurements by more, nearly always falling short, and sometimes had the wrong sign.", "Doping only moves the Fermi level in the static crystal's bands, which is crude at 10²¹ per cm³. Phonon drag and polarons are left out, and whether the crystal can be so doped or so heated isn't calculated.", "The remaining notes are on the crystal's structure and ground state.", "The gap of a halide in r²SCAN is typically 25 to 35% too narrow, by our tests."], "caution": "Some of these results are doubtful; see the notes after them.", "values": {"net_doping_per_cm3": [1e+18, 1e+19, 1e+20, 1e+21], "seebeck_coefficient_microvolt_per_K": {"300 K": [663, 466, 275, 110], "600 K": [754, 556, 359, 169], "900 K": [802, 604, 406, 213]}, "seebeck_coefficient_with_scattering_by_density_of_states_microvolt_per_K": {"300 K": [559, 363, 187, 79], "600 K": [688, 490, 296, 125], "900 K": [744, 546, 349, 160]}, "seebeck_coefficient_by_axis_microvolt_per_K": {"a": {"300 K": [668, 471, 281, 114], "600 K": [765, 567, 370, 181], "900 K": [819, 620, 423, 231]}, "c": {"300 K": [659, 462, 271, 107], "600 K": [746, 548, 351, 160], "900 K": [789, 590, 392, 197]}}, "conductivity_over_relaxation_time_1e18_per_ohm_m_s": {"300 K": [0.015, 0.15, 1.5, 14], "600 K": [0.013, 0.13, 1.3, 12], "900 K": [0.011, 0.11, 1.1, 10]}, "conductivity_over_relaxation_time_by_axis_1e18_per_ohm_m_s": {"a": {"300 K": [0.0091, 0.091, 0.9, 8.7], "600 K": [0.0085, 0.085, 0.84, 8.2], "900 K": [0.0075, 0.075, 0.75, 7.2]}, "c": {"300 K": [0.027, 0.27, 2.7, 24], "600 K": [0.023, 0.23, 2.3, 21], "900 K": [0.018, 0.18, 1.8, 16]}}, "fermi_level_below_the_valence_band_top_eV": {"300 K": [-0.12, -0.06, 0.0, 0.1], "600 K": [-0.32, -0.2, -0.07, 0.07], "900 K": [-0.54, -0.36, -0.18, 0.02]}, "conductivity_mass_in_electron_masses": {"300 K": [1.9, 1.9, 1.9, 2.0], "600 K": [2.1, 2.1, 2.1, 2.3], "900 K": [2.5, 2.5, 2.6, 2.7]}, "seebeck_mass_in_electron_masses": {"300 K": [3.7, 3.7, 3.9, 4.0], "600 K": [3.8, 3.8, 3.8, 3.7], "900 K": [3.6, 3.6, 3.6, 3.6]}, "highest_power_factor_over_relaxation_time_1e10_W_per_m_K2_s": {"300 K": 18, "600 K": 35, "900 K": 47}, "doping_at_that_power_factor_per_cm3": {"300 K": 6e+20, "600 K": 1e+21, "900 K": 1e+21}, "seebeck_coefficient_at_that_power_factor_microvolt_per_K": {"300 K": 143, "600 K": 169, "900 K": 213}, "gap_of_these_bands_eV": 5.44}, "structure": {"cell": {"a": 6.912, "c": 5.058}, "sites": [["K", "2c", 0, 0.5, 0.5], ["Mg", "2a", 0, 0, 0], ["Cl", "2b", 0, 0, 0.5], ["Cl", "4g", 0.2006, 0.7006, 0]], "relaxed_in": "r²SCAN", "starting_structure": "a calculated one from the Materials Cloud three-dimensional crystals database, as copied in the data set Massive Atomic Diversity"}, "ground_state": {"method": "r²SCAN", "program": "dft", "energy_above_hull_meV_per_atom": 13, "magnetic_order": "none"}, "notes_on_the_results": {"notes": ["The bands have a gap of 5.44 eV, against a gap of 5.46 eV without spin–orbit coupling.", "Within 0.3 eV of their top, the valence bands have maxima at Z (one valley), at Z (one valley, 0.04 eV lower), at A (one valley, 0.09 eV lower), at Z (one valley, 0.24 eV lower) and further off at other points. Valleys with a barrier of under 15 meV between them count as one.", "The highest power factor is sought among the dopings of 10¹⁷ to 10²¹ per cm³ that give the coefficient the carriers' own sign, and leave the Fermi level within 0.5 eV of the gap. At 600 and 900 K it is still rising at one of those limits.", "The remaining notes are on the crystal's structure and ground state.", "The crystal lies 13 meV per atom above another structure of this formula, one from Alexandria in space group Pnma."]}, "run_times": {"this_property": ["r²SCAN+SOC single point with band energies, 3 runs (10 atoms, 48 k-points): from 7 s (bands at 19 k-points) to 14 s (bands at 106 k-points) on 16 vCPUs (AMD EPYC), summing to 30 s.", "BoltzTraP2, band interpolation and Boltzmann transport (10 atoms, 13 bands, 112 irreducible k-points): 4 s on 4 vCPUs (AMD EPYC).", "BoltzTraP2, band interpolation and search for valleys (10 atoms, 13 bands, 112 irreducible k-points): 2 s on 4 vCPUs (AMD EPYC).", "Together these used 8.4 vCPU-minutes."]}}